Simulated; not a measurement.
{"material": "amorphous Si₈₂La₁₃Al₅ oxynitride with 19% N", "family": "silicate, aluminate and oxynitride glasses", "design": {"Al": 5, "Mg": 0, "Sr": 0, "La": 13, "Y": 0, "Sc": 0, "Ta": 0, "Ti": 0, "nitrogen": 19}, "nominal_atomic_percent": {"Si": 29.88, "La": 4.74, "Al": 1.82, "O": 51.48, "N": 12.08}, "method": "A learned potential (a NEP fitted to r²SCAN) cooled 16 melts of about 399 atoms from 4077 K at 7 K/ps in LAMMPS. Anions were kept from pairing in the melts, and any percentage of N in the name is of the anions. The densities and neighbours are the potential's, at 300 K, over the 16 that stayed amorphous. The mean coordination counts the anions around a cation, which lie within 2.4 Å of Al, 3.2 Å of La and 2.1 Å of Si, or 0.1 Å more for nitrogen. The neighbours are counted in the same way. The rest are means over small cells, which the potential quenched faster. r²SCAN in the DFT code relaxed the atoms without spin, in a cell whose volume the potential had set, and HSE06 was run on the result. A gap lies between a cell's highest filled and lowest empty levels at Γ, so tail and defect states count. The formation energy is from the elements' crystals and O₂ and N₂ molecules, with no correction. The quench is many orders of magnitude faster than any real melt's, and the glass has no hydrogen or pores, so a deposited film may be denser or lighter. This composition may crystallise, unmix or lose nitrogen when it is really melted.", "check_against_measurements": {"summary": "This method's density was compared with 56 measurements on bulk silicate, aluminate and oxynitride glasses, of which 23 were new after the potential's last refit. It was 4% low on average and 11% low at worst, in the only glass with Ta, and a change between two glasses was off by 3.7% (root mean square). Only one glass had Ti, and every one with nitrogen also had Mg, Sr, Sc, Y or La. The number density is the same quantity over the known mean mass, so it has the same errors. No deposited film was compared, and nor was any gap, formation energy or coordination number.", "properties": {"density": {"bar": "met", "least_change_taken_as_resolved": "8%"}, "number density": {"bar": "met", "least_change_taken_as_resolved": "8%"}}}, "density_g_per_cm3": {"mean": 3.026, "standard_error": 0.011}, "atoms_per_nm3": {"mean": 71.778, "standard_error": 0.233}, "mean_coordination": {"mean": 4.358, "standard_error": 0.009}, "formation_energy_ev_per_atom": {"mean": -2.615, "standard_error": 0.016}, "r2scan_gap_ev": {"mean": 3.509, "standard_error": 0.122}, "hse06_gap_ev": {"mean": 4.808, "standard_error": 0.107}, "each_glass_density_g_per_cm3": [3.105, 3.038, 3.012, 3.009, 3.018, 3.012, 3.095, 3.088, 3.039, 2.985, 3.067, 2.994, 2.96, 2.98, 3.012, 3.004], "neighbours": {"Al": {"O": {"number": 3.328, "distance_angstrom": 1.785}, "N": {"number": 0.741, "distance_angstrom": 1.886}}, "La": {"O": {"number": 5.579, "distance_angstrom": 2.602}, "N": {"number": 1.146, "distance_angstrom": 2.646}}, "Si": {"O": {"number": 2.964, "distance_angstrom": 1.637}, "N": {"number": 1.037, "distance_angstrom": 1.724}}}, "small_cells": {"asked": 6, "relaxed": 6, "with_hse06": 6, "whose_relaxation_ended_early": 0, "with_crystalline_order": 0}, "run_times": ["a learned potential's quench at 7 K/ps in LAMMPS, 4 melts to a run, 4 runs (398 to 403 atoms): 3,097 to 4,918 s each on 4 vCPUs (AMD EPYC, Intel Xeon).", "a learned potential's quench of 6 small cells in LAMMPS (82 atoms): 295 s on 4 vCPUs (AMD EPYC).", "r²SCAN relaxation, 6 runs (77 to 82 atoms): 29 to 69 s each on 16 vCPUs (AMD EPYC, Intel Xeon).", "r²SCAN single point, 6 runs (77 to 82 atoms): 5 to 18 s each on 16 vCPUs (AMD EPYC, Intel Xeon).", "HSE06 single point, 6 runs (77 to 82 atoms): 13 to 22 s each on 16 vCPUs (AMD EPYC, Intel Xeon)."]}